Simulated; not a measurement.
{"formula": "Ba2Mg4GaSn3", "space_group": "P-4m2", "property": "relaxed structure and formation energy", "method": {"name": "r²SCAN", "program": "dft", "known_error": "On alloys and other crystals with few anions or none in our tests, it missed measured formation enthalpies by 0.05 eV per atom and volumes by 1.5% on average. Its competing phases and elements may have used any of our builds. Put on one zero, their energies agreed within 0.13 meV per atom in nine of ten, but about one magnetic run in fifty ended in another state."}, "notes": ["A learned potential took the relaxation's first steps, and DFT finished it. No distortion of lower symmetry was looked for, except any that an order of spins or orbitals brings, so the crystal may be unstable against one.", "The values with spin–orbit coupling rest on a further run, with no atom moved. All the others leave it out.", "The hull is built from a list of measured and predicted phases of these elements, in the same method. Most of those were relaxed by a learned potential and then loosely by DFT, which in a few left the potential's cell as it was.", "The states at the Fermi level are averaged over about 0.1 eV.", "A label such as Mg1 counts that element's sites, in the structure's order.", "Our list of phases has no other structure of this formula, so none was compared.", "r²SCAN puts grey tin, the reference for Sn, about 0.1 eV per atom too far below white tin, the metal (against the real difference in Mehl et al., arXiv:2010.07168). So a metal's formation energy can be about 0.1 eV too high for each Sn atom, as our fit to measured intermetallics also finds, with a wide scatter. That changes its energy above the hull only where elemental Sn is a competing phase."], "structure": {"cell": {"a": 4.834, "c": 12.199}, "sites": [["Ba", "2g", 0, 0.5, 0.2544], ["Mg", "1a", 0, 0, 0], ["Mg", "1b", 0.5, 0.5, 0], ["Mg", "2g", 0, 0.5, 0.6282], ["Ga", "1c", 0.5, 0.5, 0.5], ["Sn", "1d", 0, 0, 0.5], ["Sn", "2g", 0, 0.5, 0.8623]], "relaxed_in": "r²SCAN", "before_relaxation": {"source": "a calculated one from the Alexandria database", "space_group": "P-4m2", "cell": {"a": 4.866, "c": 12.213}, "sites": [["Ba", "2g", 0, 0.5, 0.2543], ["Mg", "1a", 0, 0, 0], ["Mg", "1b", 0.5, 0.5, 0], ["Mg", "2g", 0, 0.5, 0.6271], ["Ga", "1c", 0.5, 0.5, 0.5], ["Sn", "1d", 0, 0, 0.5], ["Sn", "2g", 0, 0.5, 0.862]]}}, "values": {"formation_energy_eV_per_atom": -0.521, "energy_above_hull_meV_per_atom": 16, "cohesive_energy_eV_per_atom": 2.88, "band_gap_eV": 0.0, "states_at_fermi_level_per_eV_per_atom": 0.44, "unenhanced_sommerfeld_coefficient_mJ_per_K2_per_mol_of_atoms": 1.03, "density_g_per_cm3": 4.65, "volume_Å3_per_atom": 28.5, "magnetic_order": "none", "formation_energy_with_spin_orbit_eV_per_atom": -0.524, "band_gap_with_spin_orbit_eV": 0.0, "states_at_fermi_level_with_spin_orbit_per_eV_per_atom": 0.41, "dimensions_of_bonding": 3, "is_polar": false, "nearest_neighbours_Å": {"Mg–Sn": 2.86, "Mg–Ga": 2.88, "Ba–Sn": 3.7}, "neighbours": {"Ba": "6 Sn (4 at 3.70 and 2 at 3.85 Å), 8 Mg (4 at 3.71 and 4 at 3.93 Å) and 2 Ga at 3.85 Å", "Mg1 and Mg2": "4 Sn at 2.94 Å, 4 Mg at 3.42 Å and 4 Ba at 3.93 Å", "Mg3": "3 Sn (1 at 2.86 and 2 at 2.88 Å), 2 Ga at 2.88 Å and 4 Ba at 3.71 Å", "Ga": "4 Mg at 2.88 Å, 4 Sn at 3.42 Å and 4 Ba at 3.85 Å [distorted cuboctahedron]", "Sn1": "4 Mg at 2.88 Å, 4 Ga at 3.42 Å and 4 Ba at 3.85 Å [distorted cuboctahedron]", "Sn2": "5 Mg (1 at 2.86 and 4 at 2.94 Å) and 4 Ba at 3.70 Å"}, "lowest_mixture_of_other_formulas": [{"formula": "BaMg2Sn2", "space_group": "P4/nmm", "share_of_atoms": 0.571, "formation_energy_eV_per_atom": -0.578, "structure_is_from": "the Materials Project"}, {"formula": "BaMgSn", "space_group": "P4/nmm", "share_of_atoms": 0.214, "formation_energy_eV_per_atom": -0.699}, {"formula": "Mg2Ga", "space_group": "P-62c", "share_of_atoms": 0.129, "formation_energy_eV_per_atom": -0.154, "structure_is_from": "the Materials Project"}, {"formula": "BaMgGa4", "space_group": "Pbam", "share_of_atoms": 0.086, "formation_energy_eV_per_atom": -0.439, "structure_is_from": "Alexandria"}], "energy_above_that_mixture_meV_per_atom": 16}, "notes_on_the_results": {"notes": ["The formation energy is relative to bcc Ba, hcp Mg, α-Ga and grey Sn.", "No lower state came from starting with parallel or opposed spins."]}, "run_times": {"relaxation_and_ground_state": ["The learned potential PET-MAD, first guess at the structure, which DFT may not use (10 atoms): 15 s on 4 vCPUs (AMD EPYC).", "r²SCAN single point, 10 runs: from 11 s (10 atoms, 100 k-points, light settings) to 40 s (20 atoms, 50 k-points, spin-polarised, light settings) on 4 vCPUs (AMD EPYC), summing to 3.8 min.", "r²SCAN single point (20 atoms, 75 k-points, spin-polarised, light settings): 18 s on 16 vCPUs (AMD EPYC).", "r²SCAN relaxation (10 atoms, 128 k-points, 5 steps): 10 s on 16 vCPUs (AMD EPYC).", "r²SCAN single point with band energies (10 atoms, 192 k-points, bands at 102 k-points): 13 s on 16 vCPUs (AMD EPYC).", "r²SCAN single point with density of states (10 atoms, 72 k-points, 576-point k-mesh for the density of states): 32 s on 4 vCPUs (AMD EPYC).", "r²SCAN+SOC single point with density of states (10 atoms, 72 k-points, 576-point k-mesh for the density of states): 23 s on 16 vCPUs (AMD EPYC).", "Together these used 36 vCPU-minutes."]}}